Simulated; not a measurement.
{"formula": "Y4AgTe3", "space_group": "Cmmm", "property": "electric field gradients and quadrupole couplings", "method": {"name": "r²SCAN+rVV10", "program": "dft", "known_error": "In our tests on 74 crystals, 83 quadrupole couplings of various elements lay typically 10% from the measured ones, and within 25% four times in five, though small ones can be far off."}, "notes": ["The gradients are for atoms at rest. Vzz is the tensor's principal value of largest size. A site's number counts its element's sites in the structure's order.", "Spin–orbit coupling is left out, which can move the gradients at and beside Te. In our tests it moved some heavy elements' by next to nothing, and Bi's in Bi₂Se₃ by over half."], "caution": "Some of these results are doubtful; see the notes after them.", "values": {"sites": {"Ag": {"Vzz_1e21_V_per_m2": 8.14, "asymmetry": 0.45, "Vzz_axis": "along c"}, "Y1": {"Vzz_1e21_V_per_m2": -0.79, "asymmetry": 0.72}, "Y2": {"Vzz_1e21_V_per_m2": -2.62, "asymmetry": 0.44}, "Te1": {"Vzz_1e21_V_per_m2": 3.34, "asymmetry": 0.62}, "Te2": {"Vzz_1e21_V_per_m2": 3.08, "asymmetry": 0.51}}}, "structure": {"cell": {"a": 8.852, "b": 12.23, "c": 4.195}, "sites": [["Ag", "2a", 0, 0, 0], ["Y", "4h", 0.2328, 0, 0.5], ["Y", "4i", 0, 0.2422, 0], ["Te", "2b", 0.5, 0, 0], ["Te", "4f", 0.25, 0.25, 0.5]], "relaxed_in": "r²SCAN+rVV10", "starting_structure": "a calculated one from the Alexandria database"}, "ground_state": {"method": "r²SCAN+rVV10", "program": "dft", "energy_above_hull_meV_per_atom": 36, "magnetic_order": "none"}, "notes_on_the_results": {"notes": ["By Löwdin's projections, Ag's d orbitals hold 9.70 electrons, and dxy + dx²−y² − (dxz + dyz)/2 − dz² is 0.00, with z along the axis of Vzz. These counts move charge from anions to cations, so they compare only between sites with like neighbours, and to about 0.03 electron. A positive imbalance makes Vzz more positive, but uneven p orbitals, which aren't counted, often outweigh it.", "At Y1, Y2, Te1 and Te2, a coarser mesh of k-points may change the gradient by up to a quarter, or by 0.04 × 10²¹ V/m² where it is small."]}, "run_times": {"this_property": ["r²SCAN+rVV10 single point with electric field gradients, 2 runs (8 atoms): 19 s (864 k-points) and 35 s (1,920 k-points) on 16 vCPUs (Intel Xeon).", "r²SCAN+rVV10 single point (8 atoms, 384 k-points): 62 s on 4 vCPUs (Intel Xeon).", "Together these used 19 vCPU-minutes."]}}